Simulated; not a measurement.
{"formula": "Na6AmO6", "space_group": "R-3", "property": "electric field gradients and quadrupole couplings", "method": {"name": "r²SCAN", "program": "dft", "known_error": "In our tests on 74 crystals, none a known magnet or with a U, 83 quadrupole couplings lay typically 10% from the measured ones, but small ones can be far off, and in four salts with nearly degenerate d orbitals Fe's Mössbauer splittings were mostly 1.6 to 3 times too large."}, "notes": ["The gradients are for atoms at rest. Vzz is the tensor's principal value of largest size. A coupling is the size of eQVzz/h, for the isotope's tabulated quadrupole moment Q (Stone, IAEA, INDC(NDS)-0833, 2021).", "Spin–orbit coupling is left out, which can move the gradients at and beside Am. In our tests it moved some heavy elements' by next to nothing, and Bi's in Bi₂Se₃ by over half.", "The remaining notes are on the crystal's structure and ground state.", "Nearly all the compounds of Am from which the hull is built are copies of like elements' compounds, so a missing competing phase is likelier than usual.", "A partly filled 5f shell has several states in r²SCAN, and a calculation can end in one that is up to 0.1 eV per atom above the lowest, with another gap and another ranking of the magnetic orders. In our tests against measurement, r²SCAN bound trivalent americium too weakly, by about 0.8 eV for each Am atom, and tetravalent by 0.4. So it can make americium divalent where it really isn't.", "r²SCAN puts the filled 5f levels of americium too high and the empty ones too low, so the real gap may be much wider than r²SCAN's, as it was by 1.5 to 2 eV in our tests of three dioxides.", "r²SCAN can choose the wrong magnetic order, or give one to a crystal that really has none."], "caution": "Some of these results are doubtful; see the notes after them.", "values": {"sites": {"Na": {"Vzz_1e21_V_per_m2": -1.78, "asymmetry": 0.71, "Vzz_axis": "towards a neighbouring O", "isotope": "23Na", "quadrupole_coupling_size_MHz": 4.48, "highest_NQR_line_MHz": 2.42}, "Am": {"Vzz_1e21_V_per_m2": null}, "O": {"Vzz_1e21_V_per_m2": 5.53, "asymmetry": 0.56, "isotope": "17O", "quadrupole_coupling_size_MHz": 3.42, "highest_NQR_line_MHz": 0.974}}}, "structure": {"cell": {"a": 9.038, "c": 7.587}, "sites": [["Na", "18f", 0.0447, 0.2609, 0.6696], ["Am", "3a", 0, 0, 0], ["O", "18f", 0.0477, 0.2077, 0.1609]], "relaxed_in": "r²SCAN", "starting_structure": "a guess, made by putting other elements into another crystal's structure, with its cell estimated from like compounds, by learned potentials and a fit to DFT's volumes"}, "ground_state": {"method": "r²SCAN", "program": "dft", "energy_above_hull_meV_per_atom": 0, "magnetic_order": "antiferromagnetic", "kind_of_order_is_decided_in_this_method": false}, "notes_on_the_results": {"notes": ["In 10²¹ V/m², Vzz comes out as +9.7 (asymmetry 0.96) at Am. That isn't given as a value, since the f shell may be partly filled, and this calculation can't be relied on for which of its orbitals are filled.", "The gradients are those of the magnetic state, whose order, uneven filling of the orbitals or slight distortion can give a site a gradient or an asymmetry that the structure's symmetry forbids. Where it makes a site's atoms differ, the largest is given. Vzz runs from −1.78 to −1.50 at Na and from +4.86 to +5.53 at O. An NQR line leaves out the hyperfine field of that order, which would split it.", "Where the asymmetry is near 1, Vzz's sign and axis say little.", "The remaining notes are on the crystal's structure and ground state.", "The ground state's moments on americium are the spins alone, without the orbital moments that spin–orbit coupling brings. The real moments on americium, and their order, may be quite different, or they may vanish.", "The magnetic order is undecided, since the lowest states are too close to rank with confidence.", "In its magnetic order, a distortion strains the crystal by up to 0.2% and shifts atoms by up to 0.01 Å, which is averaged out in the structure that is given."]}, "run_times": {"this_property": ["r²SCAN single point with electric field gradients (26 atoms, 120 k-points, spin-polarised): 53 s on 16 vCPUs (AMD EPYC)."]}}